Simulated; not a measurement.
{"formula": "Na5BrCl4", "space_group": "R-3m", "property": "effective masses", "method": {"name": "r²SCAN without spin–orbit coupling or phonons, as the bare bands' conductivity masses, averaged over each edge's carriers at 300 K", "program": "The DFT code and BoltzTraP2 26.3.1", "known_error": "In our tests against HSE06 with spin–orbit coupling, r²SCAN's mean masses were 8% off for the electrons of 12 semiconductors and 13% off for the holes of nine, which were mostly too light."}, "notes": ["A carrier's mass is the harmonic mean over directions.", "The distance to the next band is the least at one k-point, among the states within 0.1 eV of the edge.", "Spin–orbit coupling splits a degenerate valence top, and can make the holes' density-of-states mass lighter.", "Values are capped at 50 mₑ. A heavier mass is only rough, and the interpolation's noise can make it far too light.", "The remaining notes are on the crystal's structure and ground state.", "The gap of a halide in r²SCAN is typically 25 to 35% too narrow, by our tests."], "structure": {"cell": {"a": 4.015, "c": 49.162}, "sites": [["Na", "3a", 0, 0, 0], ["Na", "6c", 0, 0, 0.2029], ["Na", "6c", 0, 0, 0.3985], ["Br", "3b", 0, 0, 0.5], ["Cl", "6c", 0, 0, 0.0978], ["Cl", "6c", 0, 0, 0.3007]], "relaxed_in": "r²SCAN", "starting_structure": "a calculated one from the Materials Project"}, "values": {"electron_mass_mₑ": 0.4, "electron_masses_by_direction_mₑ": {"in the ab plane": 0.4, "along c": 0.39}, "electron_density_of_states_mass_mₑ": 0.39, "effective_density_of_conduction_states_at_300_K_per_cm3": 6.2e+18, "conduction_bottom_at": "Γ", "distance_to_the_next_conduction_band_eV": 0.61, "hole_mass_mₑ": 2.4, "hole_masses_by_direction_mₑ": {"in the ab plane": 1.6, "along c": "over 50"}, "hole_density_of_states_mass_mₑ": 4.1, "effective_density_of_valence_states_at_300_K_per_cm3": 2.1e+20, "valence_top_at": "Γ", "distance_to_the_next_valence_band_eV": 0.0}, "ground_state": {"method": "r²SCAN", "program": "dft", "energy_above_hull_meV_per_atom": 4, "magnetic_order": "none"}, "notes_on_the_results": {"notes": ["Holes, whose edge lies at Γ: 1.62 mₑ in the ab plane and 92000 along c, with a harmonic mean of 2.43. Their density-of-states mass, with all bands and valleys, is 4.12 mₑ. Two bands meet at the edge, to within 5 meV."]}, "run_times": {"this_property": ["r²SCAN single point with band energies, 5 runs (10 atoms, 49 k-points): from 5 s (bands at 1 k-point) to 14 s (bands at 90 k-points) on 4 vCPUs (AMD EPYC), summing to 48 s.", "r²SCAN single point with band energies, 2 runs (10 atoms, 49 k-points, bands at 320 k-points): 9 to 10 s each on 16 vCPUs (AMD EPYC).", "BoltzTraP2, band interpolation and Boltzmann transport (10 atoms, 4 bands, 231 irreducible k-points): 6 s on 4 vCPUs (Intel Xeon).", "Together these used 8.7 vCPU-minutes."]}}